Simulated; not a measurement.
{"formula": "C10H8N12O2Zn2", "space_group": "C2/c", "property": "orbital make-up of the electronic states", "method": {"name": "r²SCAN+rVV10, with Löwdin's projections of the states", "program": "our DFT code", "known_error": "In our tests on 61 crystals, our DFT code and VASP agreed within 0.05 eV on a centre and 1 point on a share nine times in ten, but another choice of orbitals often changes a share by 10 to 60% of itself, and typically moves a centre by 0.1 eV, or by 0.3 for an early metal's d and 0.7 for a metal's p."}, "notes": ["Our DFT code projects the states on free atoms' orbitals, made orthogonal by Löwdin's method, and our own script averages over energy, so counts and shares are approximate.", "A shell's centre is the mean energy of the middle 80% of its filled states, over all its element's atoms, and its marks are the means around their 10% and 90% points. Its count includes its share of the bonds, so a formally empty shell has one too.", "In our tests against measurement (in arXiv:1505.05245 and arXiv:2007.11150), r²SCAN put the d states of Zn and Cd 1.6 to 3.2 eV too high.", "Energies are from the valence-band top, and states are counted down to −12 eV, or −17 for Zn 3d. A shell may have gaps between its marks, so its centre is a mean and needn't be a level. Weight in a distant band can pull a mark far out, and the centre too.", "The shares of the highest filled and the lowest empty state are means over any states that are degenerate with them. Those within 0.3 eV can differ, since a flatter band nearby can outweigh that state.", "The rest of the states lies in shells that aren't named, such as most elements' outer s, or in no orbital, as between the atoms. Most metals' empty p shells aren't projected on, so their neighbours' counts and shares take in part of that weight.", "The remaining notes are on the crystal's structure and ground state.", "The gap in r²SCAN+rVV10 is typically 20 to 30% too narrow, by our tests."], "caution": "Some of these results are doubtful; see the notes after them.", "structure": {"cell": {"a": 11.778, "b": 12.369, "c": 10.364, "beta": 115.52}, "sites": [["Zn", "8f", 0.1615, 0.1234, 0.3794], ["C", "8f", 0.0352, 0.3639, 0.8243], ["C", "8f", 0.0378, 0.4414, 0.3246], ["C", "8f", 0.0719, 0.4604, 0.8982], ["C", "8f", 0.0836, 0.3383, 0.3944], ["C", "8f", 0.1555, 0.0334, 0.645], ["O", "8f", 0.1625, 0.3287, 0.5269], ["N", "8f", 0.0462, 0.2483, 0.3187], ["N", "8f", 0.1361, 0.0876, 0.986], ["N", "8f", 0.1402, 0.1378, 0.0956], ["N", "8f", 0.1446, 0.0206, 0.5117], ["N", "8f", 0.1515, 0.0646, 0.1984], ["N", "8f", 0.1736, 0.1281, 0.7144], ["H", "8f", 0.0618, 0.2882, 0.8828], ["H", "8f", 0.127, 0.4609, 0.0131], ["H", "8f", 0.1595, 0.1305, 0.8046], ["H", "8f", 0.1588, 0.1971, 0.6562]], "relaxed_in": "r²SCAN+rVV10", "starting_structure": "a measured one from the Crystallography Open Database"}, "values": {"filled_shells": {"Zn 3d": {"electrons_per_atom": 9.9, "centre_eV": -5.49, "lower_mark_eV": -6.9, "upper_mark_eV": -3.4}, "C 2p": {"electrons_per_atom": 2.5, "centre_eV": -5.63, "lower_mark_eV": -10.7, "upper_mark_eV": -1.5}, "O 2p": {"electrons_per_atom": 4.9, "centre_eV": -3.92, "lower_mark_eV": -8.1, "upper_mark_eV": -1.1}, "N 2p": {"electrons_per_atom": 3.6, "centre_eV": -5.19, "lower_mark_eV": -10.7, "upper_mark_eV": -1.2}, "H 1s": {"electrons_per_atom": 0.6, "centre_eV": -6.97, "lower_mark_eV": -10.6, "upper_mark_eV": -3.6}}, "shares_within_0.3_eV_of_the_valence_band_top_percent": {"N 2p": 46, "O 2p": 28, "C 2p": 20, "Zn 3d": 3, "the rest": 3}, "shares_within_0.3_eV_of_the_conduction_band_bottom_percent": {"C 2p": 66, "N 2p": 24, "O 2p": 3, "the rest": 6}, "shares_of_the_highest_filled_state_percent": {"N 2p": 41, "O 2p": 29, "C 2p": 23, "Zn 3d": 3, "the rest": 2}, "shares_of_the_lowest_empty_state_percent": {"C 2p": 64, "N 2p": 25, "O 2p": 3, "the rest": 7}}, "ground_state": {"method": "r²SCAN+rVV10", "program": "our DFT code", "energy_above_hull_meV_per_atom": 204, "magnetic_order": "none"}, "notes_on_the_results": {"notes": ["What a shell has below the lowest energy that is counted, as in the 2s bands of N, O and F, is left out, so its count can be short. That limit may run through a band here, so the marks and centres of C 2p, N 2p and H 1s may depend on it.", "The remaining notes are on the crystal's structure and ground state.", "Its volume ends 5% smaller than in the measured structure from which it began."]}, "run_times": {"this_property": ["Our DFT code, r²SCAN+rVV10 single point with density of states (68 atoms, 3×3×3 k-mesh, 294-point k-mesh for the density of states): 2.5 min on 16 vCPUs (AMD EPYC)."]}}